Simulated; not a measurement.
{"material": "an amorphous solid of 63.3% In₂O₃, 13.0% SnO₂, 23.7% ZnO by moles", "nominal_atomic_percent": {"In": 31.43, "O": 59.47, "Sn": 3.22, "Zn": 5.89}, "how_its_cells_were_made": "The learned potential PET-MAD-S 1.6 cooled 6 melts of about 102 atoms (starting temperature 3100 to 3400 K) at 69 to 210 K/ps, with its pressure corrected to DFT's, to 45% of their starting temperature, and then to 300 K in a few ps. VASP, in r²SCAN+rVV10 without spin, then relaxed each glass's atoms and volume at 0 K. Springs kept the hot anions from pairing. So fast a quench leaves more disorder than a real glass has, and the composition may really crystallise or unmix.", "cell": "Number 2 of 6. One cell's values scatter about the glass's.", "atoms_in_the_cell": {"In": 32, "O": 60, "Sn": 3, "Zn": 6}, "structure": {"method": "A learned potential's quench, last relaxed in r²SCAN+rVV10 by our DFT code.", "cubic_cell_side_angstrom": 10.957, "positions_angstrom": {"In": [[9.27, 6.89, 10.07], [10.39, 8.03, 6.93], [0.95, 1.89, 9.82], [8.4, 5.6, 5.79], [7.02, 7.75, 7.83], [3.69, 7.98, 1.67], [6.0, 6.66, 0.07], [4.78, 10.18, 9.84], [9.59, 0.71, 6.54], [5.58, 7.42, 4.33], [4.5, 5.11, 6.09], [1.05, 10.18, 4.45], [10.89, 6.44, 4.07], [10.08, 0.66, 1.65], [6.12, 10.67, 6.8], [6.96, 2.64, 6.13], [4.25, 10.73, 4.26], [0.26, 8.05, 1.42], [8.69, 9.03, 4.2], [0.19, 4.17, 1.17], [2.21, 10.67, 7.62], [9.29, 3.18, 3.86], [10.38, 10.01, 9.35], [7.91, 1.04, 9.63], [3.54, 8.07, 6.68], [2.15, 7.69, 9.72], [5.93, 4.35, 3.13], [3.28, 4.64, 10.63], [7.11, 9.58, 1.38], [2.78, 5.44, 3.4], [9.44, 3.62, 8.6], [1.07, 2.87, 5.58]], "O": [[6.3, 9.53, 8.5], [2.8, 1.05, 3.19], [7.7, 3.13, 9.85], [0.06, 8.18, 10.28], [3.52, 6.7, 5.06], [2.84, 2.84, 9.56], [7.26, 6.32, 9.33], [2.7, 4.36, 6.93], [2.65, 9.86, 5.74], [2.34, 1.6, 6.62], [2.14, 8.91, 0.59], [10.72, 8.62, 4.96], [6.98, 5.22, 1.5], [3.35, 9.03, 8.6], [5.16, 2.99, 1.61], [5.29, 4.65, 10.18], [7.18, 2.78, 3.94], [10.6, 6.03, 6.09], [1.37, 10.89, 9.48], [1.51, 7.36, 7.53], [3.73, 6.7, 10.93], [7.43, 1.17, 7.58], [9.87, 1.36, 8.61], [5.16, 6.76, 7.31], [1.01, 1.31, 0.92], [0.47, 10.09, 2.4], [0.92, 4.33, 4.06], [8.06, 10.61, 5.45], [5.34, 8.71, 0.48], [6.47, 0.26, 10.89], [4.65, 6.38, 2.65], [0.1, 1.05, 4.9], [4.04, 3.92, 4.11], [10.75, 3.46, 10.27], [1.5, 6.92, 2.74], [3.11, 9.46, 3.01], [5.3, 3.48, 7.25], [0.01, 10.12, 7.25], [9.22, 10.8, 10.87], [5.77, 10.86, 2.73], [5.53, 1.09, 5.36], [1.76, 5.6, 9.58], [10.03, 5.68, 8.56], [8.51, 10.7, 2.69], [9.7, 7.74, 2.82], [7.92, 7.77, 0.53], [9.05, 8.48, 8.5], [3.76, 0.35, 0.35], [10.19, 5.99, 0.93], [6.33, 5.48, 4.93], [9.14, 2.66, 5.81], [2.32, 4.17, 1.53], [5.19, 9.12, 5.54], [4.33, 0.62, 8.13], [8.16, 7.64, 6.02], [7.8, 4.31, 7.27], [9.05, 5.27, 3.82], [0.29, 3.48, 7.45], [9.83, 2.73, 2.0], [7.05, 8.2, 3.15]], "Sn": [[0.97, 5.36, 7.75], [3.64, 2.52, 7.79], [2.27, 10.8, 1.53]], "Zn": [[6.47, 4.58, 8.67], [6.57, 3.64, 0.35], [3.33, 2.75, 2.57], [8.42, 6.47, 2.06], [5.3, 1.11, 1.28], [7.13, 0.73, 3.85]]}}, "density": {"method": "The volume that VASP's r²SCAN+rVV10 gave after the learned potential's quench.", "known_error": "It was 4% from the measured density (root mean square) in 45 oxide glasses and dense films.", "g_per_cm3": 6.79}, "thermal_conductivity": {"method": "Calculated by the harmonic theory of Allen and Feldman, in r²SCAN+rVV10 without spin, by our plane-wave PAW DFT code. That relaxed the cell's atoms again at its volume, to 0.003 eV/Å, and found its force constants by perturbation theory, at 500 eV and Γ. They were interpolated to 4×4×4 wavevectors, with the long-ranged forces of the Born charges. A mode's diffusivity sums its couplings to the others by the heat flux, and we gave that sum's delta function a Gaussian's standard deviation of 0.97 meV, which is four spacings of the lower half of the modes. The modes have Bose–Einstein statistics, and the structure is frozen at every temperature. Anharmonicity, the long free paths of sound waves, any electrons' heat and a film's interfaces are left out.", "known_error": "It usually reads low, and it failed its check on films. For about 55 bulk oxide glasses at room temperature, it gave a median 0.8 of the measured value, and 0.65 to 1.1 for eight in ten. About a quarter of those were measured as diffusivities, which we multiplied by our own heat capacities. For 19 oxide and nitride films the median was 0.8 too, but that range was 0.5 to 1.6, and it predicted the changes between one laboratory's films no better than assuming none. In–Zn and In–Ga–Zn oxides read 0.45 to 0.75, and no oxide of Hf or Zr could be checked. Other temperatures are nearly unchecked, and the cold values can be much lower still, as Si₃N₄'s was at 100 K.", "at_300_k_w_per_m_k": 0.801, "along_x_y_and_z_at_300_k_w_per_m_k": [0.808, 0.785, 0.81], "by_temperature_w_per_m_k": {"100 K": 0.448, "150 K": 0.591, "200 K": 0.689, "250 K": 0.756, "300 K": 0.801, "400 K": 0.855, "500 K": 0.883, "600 K": 0.9}}, "dielectric_response": {"method": "Perturbation theory in r²SCAN+rVV10 by our DFT code, on a shifted 2×2×2 mesh, with the ions' part from the harmonic modes at Γ. One soft mode can dominate that part in a cell.", "known_error": "These weren't themselves checked against measurements. In 356 oxide cells both constants were a median 2% above those of a method in VASP, whose static constant erred by about 25% against measured oxides. That one was 1.6 to 1.8 times too high for five of nine films with much La or Zr, and only 0.4 to 0.6 of the four highest measured constants, those of Nb₂O₅, SrTa₂O₆, LaLuO₃ and a bismuth borate.", "electronic_dielectric_constant": 4.58, "static_dielectric_constant": 15.4, "mean_born_charges_e": {"In": 3.27, "O": -2.16, "Sn": 3.95, "Zn": 2.16}}, "notes_on_the_results": {"remarks": ["1 of the 6 melts showed Bragg peaks at first, and ended amorphous only when cooled again, faster."]}, "run_times": ["r²SCAN+rVV10 relaxation, perturbation theory with a field and Allen–Feldman sums in our DFT code (101 atoms): 682 s on 16 vCPUs (AMD EPYC)."]}